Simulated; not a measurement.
{"formula": "Mg2Zr3PdPt2Al", "space_group": "Amm2", "property": "relaxed structure and formation energy", "method": {"name": "r²SCAN", "program": "dft", "known_error": "On alloys and other crystals with few anions or none in our tests, it missed measured formation enthalpies by 0.05 eV per atom and volumes by 1.5% on average. Its competing phases and elements may have used any of our builds. Put on one zero, their energies agreed within 0.13 meV per atom in nine of ten, but about one magnetic run in fifty ended in another state."}, "notes": ["A learned potential took the relaxation's first steps, and DFT finished it. No distortion of lower symmetry was looked for, except any that an order of spins or orbitals brings, so the crystal may be unstable against one.", "The values with spin–orbit coupling rest on a further run, with no atom moved. All the others leave it out.", "The hull is built from a list of measured and predicted phases of these elements, in the same method. Most of those were relaxed by a learned potential and then loosely by DFT, which in a few left the potential's cell as it was.", "In our tests the cohesive energies of 22 transition metals missed by 0.4 eV per atom on average, and a compound carries its elements' errors in proportion.", "The states at the Fermi level are averaged over about 0.1 eV.", "A label such as Zr1 counts that element's sites, in the structure's order.", "Our list of phases has no other structure of this formula, so none was compared."], "values": {"formation_energy_eV_per_atom": -0.824, "energy_above_hull_meV_per_atom": 19, "cohesive_energy_eV_per_atom": 5.22, "band_gap_eV": 0.0, "states_at_fermi_level_per_eV_per_atom": 0.55, "unenhanced_sommerfeld_coefficient_mJ_per_K2_per_mol_of_atoms": 1.31, "density_g_per_cm3": 8.42, "volume_Å3_per_atom": 18.53, "magnetic_order": "none", "formation_energy_with_spin_orbit_eV_per_atom": -0.826, "band_gap_with_spin_orbit_eV": 0.0, "states_at_fermi_level_with_spin_orbit_per_eV_per_atom": 0.56, "dimensions_of_bonding": 3, "is_polar": true, "nearest_neighbours_Å": {"Pd–Al": 2.5, "Mg–Pd": 2.63, "Pt–Al": 2.72, "Zr–Pt": 2.82}, "neighbours": {"Mg": "2 Pd at 2.63 Å, 2 Pt at 2.79 and 2.81 Å, 6 Zr (2 at 3.07, 2 at 3.20 and 2 at 3.22 Å), 1 Mg at 3.14 Å and 1 Al at 3.21 Å", "Zr1": "4 Pt at 2.82 Å, 2 Al at 2.96 Å, 4 Mg at 3.22 Å, 1 Pd at 3.23 Å and 6 Zr (2 at 3.62, 2 at 3.74 and 2 at 3.84 Å)", "Zr2": "4 Pt (2 at 2.83 and 2 at 2.89 Å), 1 Pd at 2.92 Å, 4 Mg (2 at 3.07 and 2 at 3.20 Å), 2 Al at 3.18 Å and 6 Zr at 3.62 to 3.84 Å", "Pd": "2 Al at 2.50 Å, 4 Mg at 2.63 Å and 3 Zr (2 at 2.92 and 1 at 3.23 Å)", "Pt": "1 Al at 2.72 Å, 2 Mg at 2.79 and 2.81 Å and 6 Zr (2 at 2.82, 2 at 2.83 and 2 at 2.89 Å)", "Al": "2 Pd at 2.50 Å, 2 Pt at 2.72 Å and 6 Zr (2 at 2.96 and 4 at 3.18 Å)"}, "shortest_distances_of_other_pairs_Å": {"Pd–Pd": 3.62, "Pt–Pt": 3.62, "Al–Al": 3.62}, "lowest_mixture_of_other_formulas": [{"formula": "MgZrPt", "space_group": "Pnma", "share_of_atoms": 0.494, "formation_energy_eV_per_atom": -0.863, "structure_is_by_analogy": true}, {"formula": "Zr3PdPt2Al3", "space_group": "P-62m", "share_of_atoms": 0.259, "formation_energy_eV_per_atom": -1.028, "structure_is_from": "OQMD"}, {"formula": "MgZr2Pd2", "space_group": "P4_2/mnm", "share_of_atoms": 0.123, "formation_energy_eV_per_atom": -0.592, "structure_is_by_analogy": true}, {"formula": "MgPd", "space_group": "Pm-3m", "share_of_atoms": 0.066, "formation_energy_eV_per_atom": -0.717, "structure_is_from": "the Materials Project"}, {"formula": "Zr4Al3", "space_group": "P6/mmm", "share_of_atoms": 0.058, "formation_energy_eV_per_atom": -0.512, "structure_is_from": "the Materials Project"}], "energy_above_that_mixture_meV_per_atom": 19}, "structure": {"cell": {"a": 3.624, "b": 12.619, "c": 7.294}, "sites": [["Mg", "4d", 0, 0.1246, 0], ["Zr", "2b", 0.5, 0, 0.2949], ["Zr", "4e", 0.5, 0.2047, 0.6665], ["Pd", "2b", 0.5, 0, 0.8519], ["Pt", "4d", 0, 0.1649, 0.3764], ["Al", "2a", 0, 0, 0.6161]], "relaxed_in": "r²SCAN", "before_relaxation": {"source": "a calculated one from the Open Quantum Materials Database", "space_group": "Amm2", "cell": {"a": 3.613, "b": 12.724, "c": 7.345}, "sites": [["Mg", "4d", 0, 0.126, 0], ["Zr", "2b", 0.5, 0, 0.2894], ["Zr", "4e", 0.5, 0.203, 0.6663], ["Pd", "2b", 0.5, 0, 0.853], ["Pt", "4d", 0, 0.1651, 0.3742], ["Al", "2a", 0, 0, 0.6122]]}}, "notes_on_the_results": {"notes": ["The formation energy is relative to hcp Mg, ω-Zr (lower in r²SCAN than its usual form), fcc Pd (ferromagnetic in r²SCAN, unlike the real metal; the moments lower that metal by about 10 meV per Pd atom), fcc Pt and fcc Al.", "No lower state came from starting with parallel or opposed spins."]}, "run_times": {"relaxation_and_ground_state": ["The learned potential PET-MAD, first guess at the structure, which DFT may not use (9 atoms): 13 s on 4 vCPUs (AMD EPYC).", "r²SCAN single point, 10 runs (9 atoms): from 13 s (224 k-points, light settings) to 31 s (540 k-points) on 4 vCPUs (AMD EPYC), summing to 3.6 min.", "r²SCAN single point, 4 runs (18 atoms, spin-polarised, light settings): from 17 s (5×5×5 k-mesh) to 29 s (112 k-points) on 16 vCPUs, summing to 87 s.", "r²SCAN relaxation, 2 runs (9 atoms, 5 steps): 12 s (210 k-points) and 19 s (540 k-points) on 16 vCPUs (AMD EPYC).", "r²SCAN single point with band energies (9 atoms, 256 k-points, bands at 226 k-points): 17 s on 16 vCPUs (AMD EPYC).", "r²SCAN single point with density of states (9 atoms, 128 k-points, 1,024-point k-mesh for the density of states): 11 s on 16 vCPUs (AMD EPYC).", "r²SCAN+SOC single point with density of states (9 atoms, 128 k-points, 1,024-point k-mesh for the density of states): 2.1 min on 16 vCPUs (Intel Xeon).", "Together these used 89 vCPU-minutes."]}}